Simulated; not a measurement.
{"formula": "BaCa3S4", "space_group": "P6_3/mmc", "property": "effective masses", "method": {"name": "r²SCAN+rVV10 without spin–orbit coupling or phonons, as the bare bands' conductivity masses, averaged over each edge's carriers at 300 K", "program": "The DFT code and BoltzTraP2 26.3.1", "known_error": "In our tests against HSE06 with spin–orbit coupling, r²SCAN's mean masses were 8% off for the electrons of 12 semiconductors and 13% off for the holes of nine, which were mostly too light."}, "notes": ["A carrier's mass is the harmonic mean over directions.", "The distance to the next band is the least at one k-point, among the states within 0.1 eV of the edge.", "The remaining notes are on the crystal's structure and ground state.", "The gap in r²SCAN+rVV10 is typically 20 to 30% too narrow, by our tests."], "structure": {"cell": {"a": 4.103, "c": 27.334}, "sites": [["Ba", "2c", "1/3", "2/3", 0.25], ["Ca", "2a", 0, 0, 0], ["Ca", "4f", "1/3", "2/3", 0.6179], ["S", "4e", 0, 0, 0.1765], ["S", "4f", "1/3", "2/3", 0.059]], "relaxed_in": "r²SCAN+rVV10", "starting_structure": "a calculated one from the Alexandria database"}, "values": {"electron_mass_mₑ": 0.57, "electron_masses_by_direction_mₑ": {"in the ab plane": 0.62, "along c": 0.5}, "electron_density_of_states_mass_mₑ": 1.4, "effective_density_of_conduction_states_at_300_K_per_cm3": 3.9e+19, "conduction_bottom_at": "M", "distance_to_the_next_conduction_band_eV": 0.0, "hole_mass_mₑ": 0.64, "hole_masses_by_direction_mₑ": {"in the ab plane": 1.1, "along c": 0.34}, "hole_density_of_states_mass_mₑ": 0.71, "effective_density_of_valence_states_at_300_K_per_cm3": 1.5e+19, "valence_top_at": "Γ", "distance_to_the_next_valence_band_eV": 0.1}, "ground_state": {"method": "r²SCAN+rVV10", "program": "dft", "energy_above_hull_meV_per_atom": 40, "magnetic_order": "none"}, "run_times": {"this_property": ["r²SCAN+rVV10 single point with band energies, 6 runs (16 atoms, 36 k-points): from 9 s (bands at 28 k-points) to 21 s (bands at 320 k-points) on 16 vCPUs (AMD EPYC), summing to 95 s.", "BoltzTraP2, band interpolation and Boltzmann transport (16 atoms, 8 bands, 359 irreducible k-points): 24 s on 4 vCPUs (AMD EPYC).", "Together these used 27 vCPU-minutes."]}}